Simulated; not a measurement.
{"formula": "AgAl11O17", "space_group": "Ama2", "property": "refractive index and optical absorption", "method": {"name": "r²SCAN by independent particles, moved to HSE06's gap, without excitons, local fields, phonons or spin–orbit coupling", "program": "dft", "known_error": "In our tests on 54 crystals with direct gaps over 1.2 eV, it missed the refractive index measured below the gap by 3% on average, while Abbe numbers were about a quarter too high, and absorption near the edge was often only half the measured."}, "notes": ["The remaining notes are on the crystal's structure and ground state.", "r²SCAN puts Cu's and Ag's filled d levels too high, so such a compound's gap is typically 0.8 to 1.5 eV too narrow, and can close."], "caution": "Some of these results are doubtful; see the notes after them.", "values": {"refractive_index_at_long_wavelengths": 1.65, "electronic_permittivity": 2.73, "refractive_index_at_589_nm": 1.67, "refractive_index_at_589_nm_by_polarisation": {"along a": 1.67, "along b": 1.66, "along c": 1.66}, "birefringence_at_long_wavelengths": 0.01, "birefringence_at_589_nm": 0.012, "abbe_number": 68, "onset_of_direct_absorption_at_1_per_μm_eV": 5.64, "onset_above_band_gap_eV": 0.73, "onset_of_direct_absorption_at_10_per_μm_eV": 6.76, "direct_absorption_at_589_nm_per_μm": 0, "efficiency_of_an_ideal_solar_cell_0.5_μm_thick_by_direct_absorption_percent": 0.0}, "structure": {"cell": {"a": 22.576, "b": 9.696, "c": 5.597}, "sites": [["Ag", "4b", 0.25, 0.1911, -0.0206], ["Al", "4a", 0, 0, 0.4062], ["Al", "8c", 0.0248, 0.3333, 0.4048], ["Al", "8c", 0.1064, 0.0832, 0.154], ["Al", "8c", 0.1076, 0.0839, 0.6566], ["Al", "8c", 0.1064, 0.3328, 0.9044], ["Al", "8c", 0.1756, 0.3334, 0.4053], ["O", "4b", 0.25, 0.3244, 0.378], ["O", "8c", 0.0498, 0.1572, 0.4049], ["O", "8c", 0.0498, 0.4212, 0.1408], ["O", "8c", 0.0496, 0.4214, 0.6694], ["O", "8c", 0.0555, 0.1664, 0.9044], ["O", "8c", 0.1412, -0.0001, 0.4048], ["O", "8c", 0.1459, 0.2493, 0.6596], ["O", "8c", 0.1459, 0.0026, 0.9064], ["O", "8c", 0.1453, 0.2484, 0.1504]], "relaxed_in": "r²SCAN", "starting_structure": "a calculated one from the Alexandria database"}, "ground_state": {"method": "r²SCAN", "program": "dft", "energy_above_hull_meV_per_atom": 43, "magnetic_order": "none"}, "notes_on_the_results": {"notes": ["Every transition is moved up by 1.27 eV, which makes the least direct gap 5.00 eV, as in HSE06. The band gap in HSE06 is 4.92 eV, and without phonons nothing is absorbed between the two.", "The transition across r²SCAN's least direct gap, at Γ, is weak: its Kane energy 2|p|²/m is 0.01 eV, as a mean over polarisations (0.00 along a, 0.01 along b and 0.03 along c). That is summed over the 2 transitions within about 0.03 eV of the lowest. The first transition at that point whose mean Kane energy is 1 eV or more lies 1.04 eV higher.", "Direct absorption that is under 1 per μm, but can still matter in a thick piece, begins at the least direct gap of 5.00 eV.", "Some polarisation reaches 1 per μm at 5.54 eV, and at 5.98 eV all of them do, a spread of 0.44 eV. By axis, it is first reached at 5.98 eV along a, 5.58 eV along b and 5.54 eV along c.", "Up to 12 eV, the mean ε₂, smoothed by 0.1 eV, has peaks of 0.74 at 7.6 eV and 1.7 at 10.6 eV.", "Spin–orbit coupling, which is left out, narrows the band gap by 0.06 eV, and may move the onsets by as much.", "The onsets share the error of HSE06's gap. In our tests on crystals other than halides to which it gave 4 to 6 eV, HSE06 missed 14 measured band gaps by 0.4 eV on average, nearly always too narrow, and 28 edges of absorption by as much, either way.", "The remaining notes are on the crystal's structure and ground state.", "The crystal's relaxation moved far from the starting structure."]}, "run_times": {"this_property": ["HSE06 single point with band energies (58 atoms, 12 k-points, bands at 4 k-points): 63 s on 16 vCPUs (AMD EPYC).", "r²SCAN single point with independent-particle optics (58 atoms, 30 k-points, 299 bands, k·p interpolation between the k-points): 82 s on 16 vCPUs (AMD EPYC).", "r²SCAN single point with independent-particle optics (58 atoms, 30 k-points, 1 k-point for the optics, 90 empty bands): 40 s on 16 vCPUs (AMD EPYC).", "Together these used 49 vCPU-minutes."]}}